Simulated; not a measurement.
{"formula": "InTaSe2", "space_group": "P-6m2", "property": "plasma frequency and Fermi velocity", "method": {"name": "r²SCAN", "program": "The DFT code and BoltzTraP2 26.3.1", "known_error": "In our tests on 28 metals, its plasma frequencies missed the measured ones by 13% in the median and were mostly too high, most of all in the magnets Fe and FeSn, at 1.7 and 2.6 times the measured."}, "notes": ["BoltzTraP2 interpolated the bands from 450 irreducible k-points. The sums over the Fermi surface are at 300 K, without spin–orbit coupling. The plasma frequency is Drude's, unscreened. All electrons are taken to have one mean free path λ, which isn't calculated. Correlations that make electrons heavier are left out.", "The remaining notes are on the crystal's structure and ground state.", "A crystal with this formula and space group has been made, but this one began from another, predicted structure, and needn't have the same arrangement of atoms."], "values": {"plasma_frequency_eV": 2.45, "rms_fermi_velocity_1e5_m_per_s": 3.84, "resistivity_times_mean_free_path_1e-16_ohm_m2": 33.2, "lowest_plasma_frequency_eV": 2.33, "highest_plasma_frequency_eV": 2.52, "resistivity_times_mean_free_path_along_best_axis_1e-16_ohm_m2": 29.3, "resistivity_times_mean_free_path_along_worst_axis_1e-16_ohm_m2": 45.1}, "structure": {"cell": {"a": 3.461, "c": 8.775}, "sites": [["In", "1a", 0, 0, 0], ["Ta", "1b", 0, 0, 0.5], ["Se", "2h", "1/3", "2/3", 0.3103]], "relaxed_in": "r²SCAN", "starting_structure": "a calculated one from the Materials Project"}, "ground_state": {"method": "r²SCAN", "program": "dft", "energy_above_hull_meV_per_atom": 24, "magnetic_order": "none"}, "notes_on_the_results": {"notes": ["The plasma frequency is 2.52 eV in the ab plane and 2.33 along c, with a root mean square of 2.45. On their own k-mesh, these sums have 0.36 states per eV and atom at the Fermi level.", "The resistivity times λ is 29.3 × 10⁻¹⁶ Ω m² in the ab plane and 45.1 along c, with a harmonic mean of 33.2.", "The remaining notes are on the crystal's structure and ground state.", "The crystal lies 24 meV per atom above another structure of this formula, one from the Materials Project in space group P-6m2 too but with its atoms arranged differently."]}, "run_times": {"this_property": ["r²SCAN single point with band energies, 5 runs (4 atoms, 605 k-points): from 20 s (bands at 200 k-points) to 33 s (bands at 320 k-points) on 4 vCPUs (Intel Xeon), summing to 2.1 min.", "BoltzTraP2, band interpolation and Boltzmann transport, 3 runs (4 atoms, 2 bands): from 5 s (96 irreducible k-points) to 6 s (450 irreducible k-points) on 4 vCPUs (Intel Xeon), summing to 17 s.", "Together these used 9.7 vCPU-minutes."]}}